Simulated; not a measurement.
{"formula": "C17H15ClN2O5", "space_group": "P-1", "property": "effective masses", "method": {"name": "r²SCAN+rVV10 without spin–orbit coupling or phonons, as the bare bands' conductivity masses, averaged over each edge's carriers at 300 K", "program": "The DFT code and BoltzTraP2 26.3.1", "known_error": "We have no test on crystals of molecules or on bands as narrow as its electrons', whose masses depend strongly on the functional, and whose real carriers often hop as small polarons."}, "notes": ["A carrier's mass is the harmonic mean over directions.", "The distance to the next band is the least at one k-point, among the states within 0.1 eV of the edge.", "A density-of-states mass gives the effective density of states at 300 K, and can lie under the conductivity mass where a band isn't parabolic.", "Values are capped at 50 mₑ. A heavier mass is only rough, and the interpolation's noise can make it far too light.", "Coordinates of k are in the reciprocal axes of the conventional cell."], "caution": "The crystal's structure or ground state is in some doubt; see the notes after the results.", "values": {"electron_mass_mₑ": "over 50", "electron_masses_by_direction_mₑ": {"at 9° from the normal to the ac plane": 42, "at 18° from a": "over 50", "at 10° from c": "over 50"}, "electron_density_of_states_mass_mₑ": 19, "effective_density_of_conduction_states_at_300_K_per_cm3": 2e+21, "conduction_bottom_at": "zone-boundary point k = (0, 0.5, 0)", "distance_to_the_next_conduction_band_eV": 0.0, "hole_mass_mₑ": 2.8, "hole_masses_by_direction_mₑ": {"along b": 1.0, "at 6° from the normal to the bc plane": 10, "normal to the ab plane": "over 50"}, "hole_density_of_states_mass_mₑ": 3.6, "effective_density_of_valence_states_at_300_K_per_cm3": 1.7e+20, "valence_top_at": "zone-boundary point k = (0, 0.5, 0)", "distance_to_the_next_valence_band_eV": 0.18}, "structure": {"cell": {"a": 6.984, "b": 7.641, "c": 15.925, "alpha": 84.17, "beta": 83.4, "gamma": 66.06}, "sites": [["C", "2i", 0.0648, 0.4158, 0.171], ["C", "2i", 0.065, 0.7145, 0.3366], ["C", "2i", 0.0718, 0.2372, 0.2042], ["C", "2i", 0.0928, 0.509, 0.6131], ["C", "2i", 0.1014, 0.9779, 0.7248], ["C", "2i", 0.0963, 0.3548, 0.415], ["C", "2i", 0.106, 0.798, 0.7661], ["C", "2i", 0.1106, 0.3332, 0.6516], ["C", "2i", 0.1127, 0.1624, 0.4519], ["C", "2i", 0.1356, 0.4353, 0.8332], ["C", "2i", 0.2356, 0.1646, 0.9304], ["C", "2i", 0.2541, 0.5834, 0.367], ["C", "2i", 0.2597, 0.9609, 0.9392], ["C", "2i", 0.2665, 0.4086, 0.4055], ["C", "2i", 0.2661, 0.5726, 0.087], ["C", "2i", 0.3019, 0.6457, 0.7739], ["C", "2i", 0.3156, 0.4672, 0.8071], ["H", "2i", 0.0415, 0.8438, 0.5405], ["H", "2i", 0.1123, 0.9522, 0.9282], ["H", "2i", 0.1778, 0.1303, 0.5135], ["H", "2i", 0.1808, 0.5792, 0.0326], ["H", "2i", 0.2168, 0.0498, 0.4106], ["H", "2i", 0.2288, 0.5456, 0.6049], ["H", "2i", 0.2563, 0.9823, 0.7116], ["H", "2i", 0.2107, 0.7112, 0.1145], ["H", "2i", 0.2606, 0.235, 0.6734], ["H", "2i", 0.3093, 0.9002, 1.0016], ["H", "2i", 0.3889, 0.6213, 0.36], ["H", "2i", 0.3783, 0.8802, 0.8909], ["H", "2i", 0.4331, 0.5242, 0.0675], ["H", "2i", 0.4431, 0.6685, 0.7517], ["H", "2i", 0.4659, 0.3463, 0.8103], ["O", "2i", 0.1532, 0.2498, 0.855], ["O", "2i", 0.2503, 0.4289, 0.1497], ["O", "2i", 0.2754, 0.2505, 0.9803], ["O", "2i", 0.3285, 0.9685, 0.1477], ["O", "2i", 0.3996, 0.0777, 0.2551], ["N", "2i", 0.0691, 0.8845, 0.2962], ["N", "2i", 0.2819, 0.0809, 0.2034], ["Cl", "2i", 0.4962, 0.7499, 0.5563]], "relaxed_in": "r²SCAN+rVV10", "starting_structure": "a measured one from the Crystallography Open Database"}, "ground_state": {"method": "r²SCAN+rVV10", "program": "dft", "energy_above_hull_meV_per_atom": 360, "magnetic_order": "none"}, "notes_on_the_results": {"notes": ["Electrons, whose edge lies at the zone-boundary point k = (0, 0.5, 0): 41.8 mₑ at 9° from the normal to the ac plane, 72 at 18° from a and 150 at 10° from c, with a harmonic mean of 67. Their density-of-states mass, with all bands and valleys, is 18.5 mₑ. At the edge's own wavevector, the next band lies 0.03 eV higher. Among the states within 0.1 eV of the edge, that vertical distance falls to zero.", "Holes, whose edge lies at the zone-boundary point k = (0, 0.5, 0): 1.03 mₑ along b, 10.2 at 6° from the normal to the bc plane and 100 normal to the ab plane, with a harmonic mean of 2.77. Their density-of-states mass, with all bands and valleys, is 3.56 mₑ. At the edge's own wavevector, the next band lies 0.34 eV lower. Among the states within 0.1 eV of the edge, that vertical distance falls to about 0.18 eV.", "The remaining notes are on the crystal's structure and ground state.", "Its volume ends 9% smaller and its cell's c ends 8% shorter than in the measured structure from which it began. The calculation leaves out thermal and zero-point expansion.", "In our tests on crystals of molecules, so narrow a gap in r²SCAN+rVV10 was typically 25 to 40% narrower than HSE06's, which may itself be too narrow."]}, "run_times": {"this_property": ["r²SCAN+rVV10 single point with band energies, 4 runs (80 atoms, 18 k-points): from 33 s (bands at 50 k-points) to 2.0 min (bands at 320 k-points) on 16 vCPUs (Intel Xeon), summing to 5.2 min.", "BoltzTraP2, band interpolation and Boltzmann transport (80 atoms, 5 bands, 192 irreducible k-points): 2 s on 4 vCPUs (AMD EPYC).", "Together these used 83 vCPU-minutes."]}}